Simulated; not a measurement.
{"step": "O–H → H on another O, sought towards the channel's middle, in a cell of charge +1", "site": "one of the stack's own O atoms", "place": "0.7 Å into the amorphous InGaZnO₄ from interface 2, amorphous InGaZnO₄ over amorphous Al₂O₃", "stack": "amorphous Al₂O₃ on amorphous InGaZnO₄", "series": ["a proton's hop in amorphous InGaZnO₄, towards the channel's middle, in a stack of amorphous Al₂O₃ on amorphous InGaZnO₄, by its depth at interface 2, amorphous InGaZnO₄ over amorphous Al₂O₃"], "model": "The clean cell has 270 atoms and is 11.0 × 11.0 Å in the plane. It repeats 14 Å of amorphous InGaZnO₄ and 11 Å of amorphous Al₂O₃, with no vacuum. The periodic stack has 14 Å of amorphous InGaZnO₄ and 11 Å of amorphous Al₂O₃, with two abrupt interfaces and no hydrogen. Both glasses were melted and quenched together, with walls to keep their cations from mixing, on the learned potential NEP89, and then annealed on the learned potential PET-MAD, while a restraint kept the layers from polarising along the normal. This one was chosen from 8 that r²SCAN relaxed, by their energies, gaps, built-in fields and odd coordinations. r²SCAN aged it by keeping whichever of 630 local disturbances lowered it, and relaxed its atoms and its period at a fixed area. The disorder of so small a cell leaves a built-in field of about 0.4 V/nm in the amorphous InGaZnO₄, in r²SCAN. It is one model of many possible local structures.", "method": "Plane-wave PAW DFT in our DFT code, with waves that fade out about a cutoff of 510 eV and end at 561, the one k-point (¼, ¼, ¼) and 0.01 eV of Gaussian smearing. A model of springs sketched routes for this step, with its possible partners and the sides from which they meet. A learned potential followed those, and proposed 2 routes. The meta-GGA r²SCAN took a single point at each one's top, and relaxed the ends of each, with all atoms free in a fixed lattice. It ran a climbing-image nudged elastic band of five inner images on 1 of them. The screened hybrid HSE06 then relaxed that route's ends and band again. The values in the double range-separated hybrid HISS are single points on HSE06's structures. A charge's periodic images are removed by this study's own solution of Komsa and Pasquarello's model for layered dielectrics. A band edge is the bulk's in the same functional, lined up by the potential in its layer. Every functional's start, top and end were solved with a search for lower electronic states. This is one step at one site of one model, and another mechanism can be lower. The energies have no vibrations, tunnelling or temperature.", "known_errors": "Against 10 measured activation energies of H₂'s reaction with dangling bonds and of the H's loss, with zero-point terms, HSE06 was 0.35 eV off on average (16% of their size). That missed our marks, but beat predicting no change between like cases. The others' mean misses were: HISS 0.36 eV (17%), r²SCAN 0.39 eV (18%). At the Si and Ge of a channel, its barriers counted from H₂ in the gas were on average 0.33 eV too low (21%), and its energies to free an H atom 0.48 eV too high (18%). Some of the measured barriers count from H₂ dissolved in the oxide, which could move that first error by 0.1 eV (6%) either way. Those are all in Si, SiGe, SiC or SiO₂, and no other material's, passivant's or step's energy was checked. In 162 cases drawn at random, a wider search from another seed found a top over 0.1 eV lower in r²SCAN for 11, by up to 1.05 eV (65% of its barrier). In 124 cases, VASP's r²SCAN barrier on the same structures differed by 0.01 eV on average (0.9%).", "notes": ["In r²SCAN another route's end, with the products placed otherwise, lies 0.33 eV under this one's, so the barrier from there is that much higher.", "The two paths differ in whether In34–O121 changes, so some of the functionals' spread may come from that."], "conventions": "The reaction energy is the end's less the start's. Each is this route's own local minimum, with the reactants or the products side by side, and their lowest form can lie well under it. Atoms keep their numbers in the clean stack, but for added ones and the site's own H, which follow those, and z runs across the layers. Each near atom is given in one periodic image, so a bond may cross the cell's edge. An IAO charge is an atom's charge in our DFT code's intrinsic atomic orbitals. This thin cell's gap is wider than the bulk's, so it can hold a carrier on atoms that it would leave in a thick layer.", "bonds_in_HSE06": {"broken": ["In32–O256", "In34–O121", "O135–H271"], "formed": ["O256–H271"]}, "barrier_eV": {"HSE06": 0.27, "HISS": 0.32, "r²SCAN": 0.25}, "reverse_barrier_eV": {"HSE06": 0.17, "HISS": 0.24, "r²SCAN": 0.1}, "reaction_energy_eV": {"HSE06": 0.1, "HISS": 0.08, "r²SCAN": 0.15}, "agreement_of_the_functionals": {"spread_of_the_barrier": "0.07 eV, or 26% of HSE06's barrier", "all_give_the_reaction_energy_one_sign": true}, "paths": {"HSE06": {"distance_along_it_angstrom": [0.0, 0.35, 0.76, 1.12, 1.44, 1.77, 2.12], "uncorrected_energy_eV": [0.0, 0.01, 0.1, 0.26, 0.15, 0.12, 0.11], "lengths_angstrom": {"In32–O256": [2.21, 2.24, 2.36, 2.45, 2.53, 2.64, 2.74], "In34–O121": [2.48, 2.5, 2.58, 2.59, 2.62, 2.84, 3.09], "O135–H271": [0.97, 0.97, 1.0, 1.21, 1.51, 1.61, 1.68], "O256–H271": [2.0, 1.87, 1.59, 1.22, 1.02, 1.0, 0.99]}}, "r²SCAN": {"distance_along_it_angstrom": [0.0, 0.3, 0.58, 0.86, 1.13, 1.39, 1.66], "uncorrected_energy_eV": [0.0, 0.01, 0.04, 0.13, 0.25, 0.18, 0.16], "lengths_angstrom": {"In32–O256": [2.19, 2.21, 2.25, 2.32, 2.38, 2.44, 2.52], "O135–H271": [0.97, 0.98, 0.99, 1.03, 1.22, 1.48, 1.59], "O256–H271": [2.0, 1.87, 1.73, 1.5, 1.21, 1.04, 1.01]}}}, "hydrogen's_vibrations_in_r²SCAN": {"moving_atoms_with_all_others_held": ["H271"], "harmonic_modes_per_cm": {"start": [666, 860, 3547], "top": ["750i", 1306, 1560], "end": [934, 1293, 2719]}, "zero_point_energy_to_add_eV": {"barrier": {"H": -0.137, "D": -0.097}, "reverse_barrier": {"H": -0.129, "D": -0.091}, "reaction_energy": {"H": -0.008, "D": -0.006}}}, "rates": {"about": "Estimates as (kT/h) exp(−barrier/kT), with any zero-point term above, and with no entropy or tunnelling. They are for atoms that already lie as at that end, so the supply of a reactant isn't in them. A barrier under 0.15 eV has none, nor has a path with no top between its ends, or an end that is held or that lies over a dip. The isotope ratio is from the harmonic partition functions of the modes above. An error of 0.1 eV is a factor of 18 at 125 °C, and of 6 at 400 °C.", "forward at 125 °C": {"log10_per_second": {"HISS": 10.6}, "rate_over_that_with_D_for_every_moving_H": 3.7}, "forward at 400 °C": {"log10_per_second": {"HISS": 11.8}, "rate_over_that_with_D_for_every_moving_H": 2.4}}, "electrons_in_HSE06": {"gap of amorphous InGaZnO₄, eV": 2.62, "start": {"iao_charges": {"H271": 0.39, "O135": -0.74, "O256": -0.95}}, "top": {"iao_charges": {"H271": 0.36, "O135": -0.81, "O256": -0.89}}, "end": {"iao_charges": {"H271": 0.38, "O135": -0.85, "O256": -0.85}}}, "ends_in_HSE06": {"start": [{"atom": "H271", "bonds_angstrom": {"O135": 0.966}}, {"atom": "O135", "bonds_angstrom": {"H271": 0.966, "Al181": 1.793, "Ga5": 2.223, "In32": 2.376}, "bond_angles_degrees": [87.9, 90.4, 97.8, 119.0, 119.2, 131.6]}, {"atom": "O256", "bonds_angstrom": {"Zn42": 2.0, "In34": 2.166, "In32": 2.211, "In35": 2.228}, "bond_angles_degrees": [93.3, 96.1, 99.7, 100.5, 102.2, 154.8]}], "end": [{"atom": "H271", "bonds_angstrom": {"O256": 0.993}}, {"atom": "O135", "bonds_angstrom": {"Al181": 1.757, "Ga5": 2.053, "In32": 2.174}, "bond_angles_degrees": [96.1, 117.5, 129.8]}, {"atom": "O256", "bonds_angstrom": {"H271": 0.993, "Zn42": 2.105, "In34": 2.144, "In35": 2.319}, "bond_angles_degrees": [92.1, 97.4, 99.4, 105.8, 114.0, 138.3]}]}, "near_atoms_in_HSE06_angstrom": {"start": {"H271": [0.54, 0.06, -0.33], "O135": [0.42, -0.22, -1.25], "O256": [-0.9, 0.18, 1.04], "In32": [-1.93, -0.01, -0.91], "O121": [1.02, -1.97, 0.82], "Ga5": [0.29, -2.41, -0.89], "In34": [0.73, -0.12, 2.44], "O257": [-1.52, -2.09, -0.79], "Al181": [1.2, 0.73, -2.55], "In35": [-1.0, 2.37, 1.42], "O109": [-2.05, 2.19, -0.43], "Zn42": [-2.35, -0.44, 2.28], "O231": [0.81, 1.94, 2.34], "O114": [2.2, 1.94, -1.77], "Zn58": [-0.29, -2.86, 2.04], "O208": [-0.02, 1.67, -3.41], "O91": [-2.25, 1.28, 3.12], "O73": [-0.26, -0.94, -3.75], "O89": [1.32, -2.9, -2.49], "O194": [2.25, -0.36, -3.44], "O227": [-2.11, -2.38, 2.54], "O195": [-0.29, -0.73, 4.16], "Al160": [1.23, -1.76, -3.88]}, "top, those over 0.1 Å from the start": {"H271": [0.0, 0.0, 0.0], "O135": [0.31, -0.23, -1.14], "O256": [-0.67, 0.17, 1.0], "In32": [-1.97, -0.05, -1.07], "In34": [0.83, -0.06, 2.51], "Al181": [1.13, 0.72, -2.41], "Zn42": [-2.26, -0.47, 2.2], "O91": [-2.16, 1.24, 3.03], "O73": [-0.37, -1.0, -3.79], "O194": [2.16, -0.34, -3.38]}, "end, those over 0.1 Å from the start": {"H271": [-0.05, -0.11, 0.41], "O135": [0.25, -0.28, -1.23], "O256": [-0.56, 0.15, 1.22], "In32": [-1.91, -0.07, -1.15], "O121": [1.07, -2.11, 0.74], "Ga5": [0.28, -2.31, -0.95], "In34": [0.85, 0.16, 2.83], "Al181": [1.12, 0.7, -2.4], "In35": [-0.91, 2.44, 1.4], "O109": [-1.99, 2.06, -0.39], "O231": [0.82, 2.17, 2.52], "Zn58": [-0.21, -2.8, 2.01], "O91": [-2.15, 1.25, 3.06], "O73": [-0.39, -1.04, -3.91], "O194": [2.15, -0.35, -3.4], "O195": [-0.3, -0.72, 4.26]}}, "run_times": ["r²SCAN relaxation in our DFT code (270 atoms): 71 s on 16 vCPUs (AMD EPYC).", "r²SCAN single point with a search for lower states in our DFT code, 4 runs (270 to 271 atoms): 127 to 135 s each on 16 vCPUs (AMD EPYC).", "sketches of the reaction's routes from a model of springs: 3 s on 2 vCPUs (AMD EPYC).", "searches for saddles and their ends with a learned potential, and not DFT (271 atoms): 12 s on one shared H100.", "r²SCAN single point in our DFT code, 2 runs (271 atoms): 40 to 42 s each on 16 vCPUs (AMD EPYC).", "r²SCAN relaxation of a reaction's end in our DFT code, 4 runs (271 atoms): 96 to 169 s each on 16 vCPUs (AMD EPYC).", "r²SCAN elastic band in our DFT code (271 atoms): 464 s on 16 vCPUs (AMD EPYC).", "HSE06 relaxation in our DFT code (270 atoms): 19 s on one H200.", "HSE06 single point with a search for lower states in our DFT code, 2 runs (270 to 271 atoms): 35 to 39 s each on one H200.", "HSE06 relaxation of a reaction's end in our DFT code (271 atoms): 377 s on 16 vCPUs (AMD EPYC).", "HSE06 relaxation of a reaction's end in our DFT code (271 atoms): 18 s on one H200.", "HSE06 elastic band in our DFT code (271 atoms): 92 s on one H100.", "HSE06 single point with a search for lower states in our DFT code, 2 runs (271 atoms): 38 s each on one H100.", "HISS single point with a search for lower states in our DFT code, 3 runs (270 to 271 atoms): 61 to 66 s each on one H100.", "HISS single point with a search for lower states in our DFT code (271 atoms): 79 s on one H200.", "r²SCAN displacements of hydrogen in our DFT code, 3 runs (271 atoms): 141 to 189 s each on 16 vCPUs (AMD EPYC)."]}